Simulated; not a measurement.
{"formula": "Pt2CdSi", "space_group": "Pmmn", "property": "optical response and colour of a metal", "method": {"name": "r²SCAN", "program": "dft", "known_error": "In our tests on 21 metals, its reflectance near 633 nm missed the measured one by 4 percentage points in the median, but by 19 to 28 in copper, TiN and AuAl₂, and in an earlier test by 38 in VN."}, "notes": ["The spectrum is that of independent particles, without local fields or spin–orbit coupling. The free electrons' damping isn't calculated, but taken as 0.1 eV. The transitions between bands are smeared by 0.1 eV, and their lifetimes, which would smooth peaks and dips, are left out.", "A reflectance is a flat surface's at normal incidence, and the colour is that of its mirror reflection in daylight. They and ε are means over polarisations. The film is free-standing and has that mean ε, and the sunlight is AM1.5G. The sphere is far smaller than the wavelength, and a value for a range is a mean over photon energy.", "The lowest plasmon is taken as the first energy at which ε₁ rises through zero with an ε₂ under 2, or under 5 if that zero is sharp. The strongest peak of energy loss can lie far higher. Over 8 eV ε₁ often grazes zero, so the plasmon can be many eV wide, and another zero could have counted. Its energy hasn't been tested against measurement."], "structure": {"origin_choice": 2, "cell": {"a": 3.65, "b": 5.515, "c": 6.971}, "sites": [["Pt", "4e", 0.25, -0.0013, 0.197], ["Cd", "2a", 0.25, 0.25, 0.5545], ["Si", "2b", 0.25, 0.75, 0.907]], "relaxed_in": "r²SCAN", "starting_structure": "a guess, made by putting other elements into another crystal's structure, and relaxing or resizing it with learned potentials"}, "values": {"unscreened_plasma_energy_of_free_electrons_eV": 6.15, "least_unscreened_plasma_energy_over_polarisations_eV": 5.01, "polarisation_of_plasmon_and_onset": "along a", "lowest_plasmon_eV": 17.62, "interband_onset_eV": null, "reflectance_percent": {"450 nm": 52, "550 nm": 52, "633 nm": 51, "650 nm": 52}, "permittivity_at_633_nm": {"ε1": -1.6, "ε2": 15}, "interband_ε2": {"0.5 eV": 12, "0.75 eV": 33, "1 eV": 27, "1.25 eV": 22, "1.5 eV": 15, "2 eV": 14, "3 eV": 11, "5 eV": 6.9}, "plasmonic_quality_−ε1/ε2_at_633_nm": 0.11, "colour_CIELAB": {"L*": 77, "a*": -1, "b*": 0, "C*": 1}, "sunlight_absorbed_by_an_opaque_piece_percent": 39, "daylight_through_a_10_nm_film_percent": 29, "width_of_hyperbolic_range_eV": 0.0, "absorption_of_a_small_sphere_in_water_um2_per_um3": {"400 to 700 nm": 15, "700 to 1350 nm": 6.8}, "mean_interband_ε2_from_800_to_2500_nm": 23}, "ground_state": {"method": "r²SCAN", "program": "dft", "energy_above_hull_meV_per_atom": 0, "magnetic_order": "none"}, "notes_on_the_results": {"notes": ["The free electrons' plasma energy is 6.15 eV (7.2 along a, 5.0 along b and 6.0 along c). The plasmon is given for light polarised along a, where the crystal conducts best. That polarisation's ε₁ first rises through zero at 5.55 eV, but with an ε₂ of 4.3 that is too damped to count as a plasmon. With such a loss a zero counts only if its width is under a fifth of its energy, and this one's width is more than that energy. The lowest zero that is sharp, or has little loss, is the plasmon at 17.62 eV.", "Up to 8 eV, the mean ε₂ of the transitions between bands has a local peak of 31 at 0.8 eV. For light polarised along a, the ε₂ of the transitions between bands is already over 1 at 0.3 eV, the lowest energy that is looked at, so no onset is given. A clear window, in which it stays under 1 just above the plasmon, is looked for only where the plasmon lies under 5 eV.", "At 633 nm, by axis, ε is −7.1 + 15i along a, 7.1 + 8.7i along b and −4.9 + 21i along c. Depending on the polarisation, it reflects 60% along a, 34% along b and 59% along c, a contrast of 26 points.", "The absorption of a small sphere of it in water has no strong, clear peak between 0.5 and 5 eV, but rises to 73 μm² per μm³ by 5 eV. The sphere's plasmon needs ε₁ near −3.5 and a small ε₂.", "From 1.39 eV to 4.40 eV, ε₁ is negative for one polarisation and positive for another, and that is the widest of several such stretches. But to count as hyperbolic it has to be larger in size than ε₂ in both, and no such range is 0.05 eV wide. Within that stretch it comes nearest at 1.84 eV, where ε is −9.5 + 13i along a, 5.8 + 8.2i along b and −4.4 + 23i along c."]}, "run_times": {"this_property": ["r²SCAN single point with independent-particle optics (8 atoms, 432 k-points, 216-point k-mesh for the optics, 124 bands, k·p interpolation between the k-points): 44 s on 4 vCPUs (AMD EPYC)."]}}